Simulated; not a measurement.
{"formula": "InP", "space_group": "F-43m", "property": "the optical frequencies, with the atoms that move in each", "method": {"name": "lattice dynamics at Γ, starting from the crystal as relaxed in PBE+D3", "program": "our DFT code", "run_in": "PBE+D3", "as_run": ["Our DFT code calculated the vibrations at Γ by perturbation theory in PBE+D3, for the relaxed crystal."], "in_general": "The harmonic frequencies at the zone centre of the primitive cell are calculated in the ground state's own method and magnetic order, for a metal or an insulator. They leave out the longitudinal shift, anharmonicity and the rest of the zone, so they can't show that a crystal is stable. Against 15 or more crystals' measurements, r²SCAN's and HSE06's highest frequency was typically 2 or 3% off, more if soft. Our DFT code gives the force constants, or VASP the forces on displaced atoms, from which our own scripts take them. The scripts impose the crystal's symmetry and the acoustic sum rule, and find the modes."}, "notes": ["Our DFT code calculated the vibrations at Γ by perturbation theory in PBE+D3, for the relaxed crystal."], "structure": {"cell": {"a": 5.893}, "sites": [["In", "4a", 0, 0, 0], ["P", "4c", 0.25, 0.25, 0.25]], "relaxed_in": "PBE+D3", "starting_structure": "a measured one from the Crystallography Open Database"}, "values": {"lowest_optical_vibration_at_Γ_in_cm⁻¹": 297, "highest_vibration_at_Γ_without_the_longitudinal_shift_in_cm⁻¹": 297}, "notes_on_the_results": {"notes": ["Optical vibrations at Γ in cm⁻¹: 297 (×3). Its kinetic energy is 79% P and 21% In. In a polar crystal these are the transverse frequencies.", "Each element's frequency in cm⁻¹, if one of its atoms moved in every primitive cell, all in step, with the other atoms held, as a root mean square over sites and directions: In 137 and P 263. The root mean square of all the frequencies at Γ, with the three acoustic ones as zero, is 210 cm⁻¹."]}, "run_times": {"this_calculation": ["Our DFT code, PBE+D3 DFPT Γ-point phonons with their ground state (2 atoms, 9×9×9 k-mesh): 21 s on 4 vCPUs (Intel Xeon)."]}}